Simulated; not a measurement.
{"pair": "Be–Mg", "atomic_numbers": [4, 12], "series": ["Short-range repulsion between Be and another atom", "Short-range repulsion between Mg and another atom"], "about": "The energy of two neutral atoms as they're pushed together, over that of the separate atoms in the same method. It sets how an ion scatters and slows in plasma etching, sputtering and implantation. Each value is that of the lowest electronic state found with the nuclei at rest. A real collision can be too fast to stay in that state, and can eject electrons, and in a solid the neighbours change the last few eV.", "method": "All-electron calculations in PySCF, spin-unrestricted, with scalar relativity (spin-free X2C), Gaussian nuclei, density fitting and no spin–orbit coupling. The basis is Dyall's uncontracted all-electron triple-zeta one, to which we added even-tempered diffuse functions, and d and f functions in its gaps. It has no counterpoise correction. Of the functionals, r²SCAN is the main one, and only ωB97M-V has a term for dispersion.", "search": "At each distance r²SCAN searched the spins and the numbers of filled σ, π, δ and φ orbitals, in the like double-zeta basis, with real orbitals and the symmetry C2v. It moved one electron at a time, tried the neighbouring distances' configurations and orbitals, and tried opposite spins on the two atoms. The other methods ranked up to twelve of its configurations within 2 eV of its lowest, in that basis. Its own lowest few and each of theirs were then run in the triple-zeta basis, where each method gives its lowest. They all start from r²SCAN's orbitals, so they can miss a state that it puts higher or lacks, as where Hartree–Fock would part the two spins further, or slide into another of the same symmetry. No solution's stability was tested, so one may be a saddle point, and too high. For each free atom, up to eight within 2 eV were run in every method. A d-block atom was also run from every high-spin filling of its s and d orbitals, and of their hybrids. Under about 100 eV, Hartree–Fock then made a like search of its own for the pair, and gives the lower of its two results. MP2 and CCSD(T) weren't run on that search's states.", "correlated_methods": "CCSD(T) is unrestricted MP2 in the triple-zeta basis, plus the difference between CCSD(T) and MP2 in the double-zeta one, without its highest empty orbitals. For the pair it's the lowest over the configurations that are lowest in r²SCAN, ωB97M-V or MP2. A run with an amplitude over 0.6 has broken down, and isn't counted, for the pair or for an atom. CCSD(T) also needs the same Hartree–Fock determinant in both bases. So under 100 eV it isn't given where a jump in the difference between their MP2 correlation energies suggests otherwise, as at about 0.2% of points. MP2 and CCSD(T) correlate all 16 electrons.", "formulas": "ZBL, Kr–C and Molière aren't calculations of this pair. They're the general screened Coulomb formulas that simulators of sputtering and implantation use, with the last two on Firsov's screening length, as in SDTrimSP's manual (Mutzke et al., report IPP 2019-02).", "numerical_checks": "A sample of 89 pairs was searched again, about twice as widely. Atoms with open d shells are the hardest to search, and there is one such atom in 39 of those pairs, and two in 14. Of the sample's 1845 distances, the second search was over 0.05 eV lower at 5 (at worst by 0.08 eV, for Mg–La at 2.2 Å, or 4% of its energy of 2.11 eV), and the first at 4 (at worst by 0.12 eV, for Br–Zr at 2 Å, or 7.1% of its energy of -1.67 eV). At 24 test geometries of 12 pairs, a much finer grid, exact integrals on the same density, and dropping fewer nearly dependent functions each moved r²SCAN's repulsion by at most 0.004 eV, and at most 0.7%.", "lab_check": "This sort of pair hasn't been checked against measurements, which we have only for pairs of noble gases. Pairs of noble gases missed our check against 26 curves of 14 pairs, which were fitted to the scattering of fast beams between 1954 and 1974, and mostly come from one review (Leonas, Sov. Phys. Usp. 15, 266 (1973)). At the middles of those curves, from 0.4 to 78 eV, r²SCAN's closest approach is off by a mean 5.4% (the mark was 5%, the signed mean is +3.7% and the worst 13%), CCSD(T)'s by 5.4% and the ZBL formula's by 9.7%. In its changes between pairs, of a mean 0.61 Å, r²SCAN is off by 21% (the mark was a third), with the right sign in 219 of the 222 over 0.1 Å.", "doubts": ["Some of these results are doubtful; see the notes after them."], "free_atoms_in_r²SCAN": {"Be": {"spin": 0, "highest_filled_level_eV": -5.75}, "Mg": {"spin": 0, "highest_filled_level_eV": -4.82}}, "energies_eV": [{"distance_Å": 0.05, "r²SCAN": 9944.4, "LDA": 9944.7, "PBE0": 9945.3, "ωB97M-V": 9946.2, "Hartree–Fock": 9947.4, "MP2": 9945.6, "CCSD(T)": 9945.9, "ZBL": 9741.6, "Kr–C": 10167.9, "Molière": 9680.7}, {"distance_Å": 0.07, "r²SCAN": 6377.3, "LDA": 6376.1, "PBE0": 6378.2, "ωB97M-V": 6379.7, "Hartree–Fock": 6380.9, "MP2": 6378.9, "CCSD(T)": 6379.2, "ZBL": 6173.8, "Kr–C": 6500.7, "Molière": 6182.3}, {"distance_Å": 0.1, "r²SCAN": 3825.9, "LDA": 3824.0, "PBE0": 3826.6, "ωB97M-V": 3828.2, "Hartree–Fock": 3829.3, "MP2": 3827.4, "CCSD(T)": 3827.6, "ZBL": 3665.7, "Kr–C": 3896.7, "Molière": 3713.7}, {"distance_Å": 0.125, "r²SCAN": 2696.9, "LDA": 2694.8, "PBE0": 2697.4, "ωB97M-V": 2698.7, "Hartree–Fock": 2699.6, "MP2": 2697.9, "CCSD(T)": 2698.1, "ZBL": 2582.9, "Kr–C": 2764.4, "Molière": 2640.0}, {"distance_Å": 0.15, "r²SCAN": 1986.2, "LDA": 1984.1, "PBE0": 1986.4, "ωB97M-V": 1987.6, "Hartree–Fock": 1988.2, "MP2": 1986.7, "CCSD(T)": 1986.9, "ZBL": 1909.0, "Kr–C": 2057.4, "Molière": 1967.9}, {"distance_Å": 0.2, "r²SCAN": 1185.8, "LDA": 1183.4, "PBE0": 1185.7, "ωB97M-V": 1186.7, "Hartree–Fock": 1187.2, "MP2": 1185.9, "CCSD(T)": 1186.0, "ZBL": 1143.4, "Kr–C": 1252.6, "Molière": 1201.0}, {"distance_Å": 0.25, "r²SCAN": 783.1, "LDA": 780.3, "PBE0": 782.9, "ωB97M-V": 783.8, "Hartree–Fock": 784.5, "MP2": 783.3, "CCSD(T)": 783.3, "ZBL": 741.5, "Kr–C": 828.5, "Molière": 797.5}, {"distance_Å": 0.3, "r²SCAN": 559.3, "LDA": 556.4, "PBE0": 559.3, "ωB97M-V": 560.5, "Hartree–Fock": 561.6, "MP2": 560.5, "CCSD(T)": 560.4, "ZBL": 506.5, "Kr–C": 578.5, "Molière": 561.2}, {"distance_Å": 0.35, "r²SCAN": 414.0, "LDA": 410.9, "PBE0": 414.2, "ωB97M-V": 415.0, "Hartree–Fock": 418.1, "MP2": 415.8, "CCSD(T)": 416.1, "ZBL": 359.4, "Kr–C": 419.7, "Molière": 412.2}, {"distance_Å": 0.4, "r²SCAN": 307.9, "LDA": 305.3, "PBE0": 308.0, "ωB97M-V": 308.8, "Hartree–Fock": 311.1, "MP2": 309.3, "CCSD(T)": 309.7, "ZBL": 262.5, "Kr–C": 313.2, "Molière": 312.8}, {"distance_Å": 0.45, "r²SCAN": 230.3, "LDA": 228.1, "PBE0": 230.3, "ωB97M-V": 231.0, "Hartree–Fock": 232.6, "MP2": 231.2, "CCSD(T)": 231.5, "ZBL": 196.3, "Kr–C": 238.9, "Molière": 243.5}, {"distance_Å": 0.5, "r²SCAN": 173.5, "LDA": 171.8, "PBE0": 173.5, "ωB97M-V": 174.2, "Hartree–Fock": 175.2, "MP2": 174.1, "CCSD(T)": 174.4, "ZBL": 149.7, "Kr–C": 185.5, "Molière": 193.5}, {"distance_Å": 0.6, "r²SCAN": 101.5, "LDA": 100.3, "PBE0": 101.7, "ωB97M-V": 102.2, "Hartree–Fock": 102.9, "MP2": 102.0, "CCSD(T)": 102.3, "ZBL": 91.23, "Kr–C": 116.6, "Molière": 127.8}, {"distance_Å": 0.7, "r²SCAN": 62.32, "LDA": 61.42, "PBE0": 62.55, "ωB97M-V": 63.11, "Hartree–Fock": 63.34, "MP2": 63.02, "CCSD(T)": 63.04, "ZBL": 58.41, "Kr–C": 76.47, "Molière": 88.12}, {"distance_Å": 0.8, "r²SCAN": 40.48, "LDA": 39.81, "PBE0": 40.78, "ωB97M-V": 41.35, "Hartree–Fock": 41.26, "MP2": 41.28, "CCSD(T)": 41.26, "ZBL": 38.81, "Kr–C": 51.87, "Molière": 62.54}, {"distance_Å": 0.9, "r²SCAN": 27.84, "LDA": 27.36, "PBE0": 28.19, "ωB97M-V": 28.77, "Hartree–Fock": 28.5, "MP2": 28.69, "CCSD(T)": 28.68, "ZBL": 26.56, "Kr–C": 36.16, "Molière": 45.31}, {"distance_Å": 1.0, "r²SCAN": 20.16, "LDA": 19.82, "PBE0": 20.52, "ωB97M-V": 21.11, "Hartree–Fock": 20.73, "MP2": 21.03, "CCSD(T)": 21.03, "ZBL": 18.6, "Kr–C": 25.78, "Molière": 33.32}, {"distance_Å": 1.1, "r²SCAN": 15.17, "LDA": 14.94, "PBE0": 15.52, "ωB97M-V": 16.12, "Hartree–Fock": 15.69, "MP2": 16.05, "CCSD(T)": 16.06, "ZBL": 13.27, "Kr–C": 18.72, "Molière": 24.79}, {"distance_Å": 1.2, "r²SCAN": 11.69, "LDA": 11.54, "PBE0": 12.03, "ωB97M-V": 12.63, "Hartree–Fock": 12.18, "MP2": 12.57, "CCSD(T)": 12.58, "ZBL": 9.619, "Kr–C": 13.81, "Molière": 18.61}, {"distance_Å": 1.3, "r²SCAN": 9.11, "LDA": 9.0, "PBE0": 9.423, "ωB97M-V": 10.02, "Hartree–Fock": 9.59, "MP2": 9.983, "CCSD(T)": 9.987, "ZBL": 7.068, "Kr–C": 10.32, "Molière": 14.08}, {"distance_Å": 1.4, "r²SCAN": 7.137, "LDA": 7.046, "PBE0": 7.418, "ωB97M-V": 8.009, "Hartree–Fock": 7.606, "MP2": 7.997, "CCSD(T)": 7.99, "ZBL": 5.256, "Kr–C": 7.803, "Molière": 10.71}, {"distance_Å": 1.5, "r²SCAN": 5.615, "LDA": 5.528, "PBE0": 5.865, "ωB97M-V": 6.455, "Hartree–Fock": 6.077, "MP2": 6.239, "CCSD(T)": 6.347, "ZBL": 3.95, "Kr–C": 5.954, "Molière": 8.195}, {"distance_Å": 1.6, "r²SCAN": 4.175, "LDA": 4.112, "PBE0": 4.405, "ωB97M-V": 5.036, "Hartree–Fock": 4.833, "MP2": 4.806, "CCSD(T)": 4.915, "ZBL": 2.998, "Kr–C": 4.579, "Molière": 6.298}, {"distance_Å": 1.8, "r²SCAN": 2.19, "LDA": 2.232, "PBE0": 2.444, "ωB97M-V": 3.129, "Hartree–Fock": 2.758, "MP2": 2.885, "CCSD(T)": 2.993, "ZBL": 1.773, "Kr–C": 2.761, "Molière": 3.763}, {"distance_Å": 2.0, "r²SCAN": 1.143, "LDA": 1.081, "PBE0": 1.404, "ωB97M-V": 1.744, "Hartree–Fock": 1.624, "MP2": 1.785, "CCSD(T)": 1.62, "ZBL": 1.082, "Kr–C": 1.698, "Molière": 2.276}, {"distance_Å": 2.2, "r²SCAN": 0.469, "LDA": 0.307, "PBE0": 0.588, "ωB97M-V": 0.925, "Hartree–Fock": 0.771, "MP2": 0.996, "CCSD(T)": 0.821, "ZBL": 0.679, "Kr–C": 1.06, "Molière": 1.391}, {"distance_Å": 2.4, "r²SCAN": 0.048, "LDA": -0.092, "PBE0": 0.161, "ωB97M-V": 0.468, "Hartree–Fock": 0.337, "MP2": 0.606, "CCSD(T)": 0.395, "ZBL": 0.437, "Kr–C": 0.669, "Molière": 0.857}, {"distance_Å": 2.6, "r²SCAN": -0.143, "LDA": -0.275, "PBE0": -0.049, "ωB97M-V": 0.218, "Hartree–Fock": 0.147, "MP2": 0.431, "CCSD(T)": 0.177, "ZBL": 0.287, "Kr–C": 0.426, "Molière": 0.532}], "closest_approach": {"about": "The turning point of a head-on collision with that energy in the centre-of-mass frame, by interpolating each method's energies.", "values": [{"energy_eV": 1, "distance_Å": {"r²SCAN": 2.036, "LDA": 2.017, "PBE0": 2.088, "ωB97M-V": 2.176, "Hartree–Fock": 2.134, "MP2": 2.199, "CCSD(T)": 2.143, "ZBL": 2.033, "Kr–C": 2.225, "Molière": 2.336}, "formulas'_errors_in_%_of_r²SCAN's_distance": {"ZBL": -0.1, "Kr–C": 9.3, "Molière": 14.7}, "of_the_methods_but_Hartree–Fock": {"spread_in_%_of_r²SCAN's_distance": 8.9, "against_ZBL": "they disagree on the sign"}}, {"energy_eV": 3, "distance_Å": {"r²SCAN": 1.703, "LDA": 1.705, "PBE0": 1.729, "ωB97M-V": 1.816, "Hartree–Fock": 1.77, "MP2": 1.784, "CCSD(T)": 1.799, "ZBL": 1.6, "Kr–C": 1.767, "Molière": 1.89}, "formulas'_errors_in_%_of_r²SCAN's_distance": {"ZBL": -6.1, "Kr–C": 3.7, "Molière": 10.9}, "of_the_methods_but_Hartree–Fock": {"spread_in_%_of_r²SCAN's_distance": 6.6, "against_ZBL": "all stop the atoms farther apart"}}, {"energy_eV": 10, "distance_Å": {"r²SCAN": 1.262, "LDA": 1.257, "PBE0": 1.275, "ωB97M-V": 1.301, "Hartree–Fock": 1.282, "MP2": 1.299, "CCSD(T)": 1.299, "ZBL": 1.188, "Kr–C": 1.311, "Molière": 1.426}, "formulas'_errors_in_%_of_r²SCAN's_distance": {"ZBL": -5.9, "Kr–C": 3.9, "Molière": 12.9}, "of_the_methods_but_Hartree–Fock": {"spread_in_%_of_r²SCAN's_distance": 3.5, "against_ZBL": "all stop the atoms farther apart"}}, {"energy_eV": 30, "distance_Å": {"r²SCAN": 0.879, "LDA": 0.874, "PBE0": 0.882, "ωB97M-V": 0.888, "Hartree–Fock": 0.885, "MP2": 0.887, "CCSD(T)": 0.887, "ZBL": 0.867, "Kr–C": 0.954, "Molière": 1.035}, "formulas'_errors_in_%_of_r²SCAN's_distance": {"ZBL": -1.3, "Kr–C": 8.6, "Molière": 17.8}, "of_the_methods_but_Hartree–Fock": {"spread_in_%_of_r²SCAN's_distance": 1.5, "against_ZBL": "all stop the atoms farther apart"}}, {"energy_eV": 100, "distance_Å": {"r²SCAN": 0.603, "LDA": 0.601, "PBE0": 0.603, "ωB97M-V": 0.604, "Hartree–Fock": 0.606, "MP2": 0.604, "CCSD(T)": 0.604, "ZBL": 0.581, "Kr–C": 0.635, "Molière": 0.665}, "formulas'_errors_in_%_of_r²SCAN's_distance": {"ZBL": -3.7, "Kr–C": 5.4, "Molière": 10.3}, "of_the_methods_but_Hartree–Fock": {"spread_in_%_of_r²SCAN's_distance": 0.6, "against_ZBL": "all stop the atoms farther apart"}}, {"energy_eV": 300, "distance_Å": {"r²SCAN": 0.4044, "LDA": 0.403, "PBE0": 0.4045, "ωB97M-V": 0.4049, "Hartree–Fock": 0.4062, "MP2": 0.4052, "CCSD(T)": 0.4054, "ZBL": 0.3782, "Kr–C": 0.4077, "Molière": 0.408}, "formulas'_errors_in_%_of_r²SCAN's_distance": {"ZBL": -6.5, "Kr–C": 0.8, "Molière": 0.9}, "of_the_methods_but_Hartree–Fock": {"spread_in_%_of_r²SCAN's_distance": 0.6, "against_ZBL": "all stop the atoms farther apart"}}, {"energy_eV": 1000, "distance_Å": {"r²SCAN": 0.2193, "LDA": 0.219, "PBE0": 0.2193, "ωB97M-V": 0.2194, "Hartree–Fock": 0.2195, "MP2": 0.2193, "CCSD(T)": 0.2193, "ZBL": 0.2147, "Kr–C": 0.2263, "Molière": 0.2213}, "formulas'_errors_in_%_of_r²SCAN's_distance": {"ZBL": -2.1, "Kr–C": 3.2, "Molière": 0.9}, "of_the_methods_but_Hartree–Fock": {"spread_in_%_of_r²SCAN's_distance": 0.2, "against_ZBL": "all stop the atoms farther apart"}}, {"energy_eV": 3000, "distance_Å": {"r²SCAN": 0.117, "LDA": 0.1169, "PBE0": 0.117, "ωB97M-V": 0.117, "Hartree–Fock": 0.1171, "MP2": 0.117, "CCSD(T)": 0.117, "ZBL": 0.1138, "Kr–C": 0.1187, "Molière": 0.1151}, "formulas'_errors_in_%_of_r²SCAN's_distance": {"ZBL": -2.7, "Kr–C": 1.4, "Molière": -1.6}, "of_the_methods_but_Hartree–Fock": {"spread_in_%_of_r²SCAN's_distance": 0.1, "against_ZBL": "all stop the atoms farther apart"}}]}, "momentum_transfer_cross_section": {"about": "The classical scattering integral of 1 − cos θ over the impact area, at that energy in the centre-of-mass frame, by our own quadrature. A calculated curve counts only where it's positive, so the pair's attraction is left out. The nuclear stopping is the energy that the moving atom loses to one at rest, integrated over the impact area, and so is that area times half its loss in a head-on collision. It's for the elements' mean masses, and leaves out electronic stopping.", "values": [{"energy_eV": 100, "area_Å²": {"r²SCAN": 1.46, "LDA": 1.45, "PBE0": 1.47, "ωB97M-V": 1.47, "Hartree–Fock": 1.48, "MP2": 1.47, "CCSD(T)": 1.47, "ZBL": 1.39, "Kr–C": 1.68, "Molière": 1.92}, "formulas'_errors_in_%_of_r²SCAN's_area": {"ZBL": -4.6, "Kr–C": 15.0, "Molière": 31.0}, "nuclear_stopping": {"Be on Mg": {"energy_in_the_laboratory_eV": 137, "eV_Å²": {"r²SCAN": 79.1, "ZBL": 75.4}}, "Mg on Be": {"energy_in_the_laboratory_eV": 370, "eV_Å²": {"r²SCAN": 213.0, "ZBL": 203.0}}}}, {"energy_eV": 300, "area_Å²": {"r²SCAN": 0.7, "LDA": 0.695, "PBE0": 0.7, "ωB97M-V": 0.702, "Hartree–Fock": 0.705, "MP2": 0.702, "CCSD(T)": 0.703, "ZBL": 0.629, "Kr–C": 0.743, "Molière": 0.78}, "formulas'_errors_in_%_of_r²SCAN's_area": {"ZBL": -10.3, "Kr–C": 6.1, "Molière": 11.4}, "nuclear_stopping": {"Be on Mg": {"energy_in_the_laboratory_eV": 411, "eV_Å²": {"r²SCAN": 114.0, "ZBL": 102.0}}, "Mg on Be": {"energy_in_the_laboratory_eV": 1109, "eV_Å²": {"r²SCAN": 307.0, "ZBL": 275.0}}}}, {"energy_eV": 1000, "area_Å²": {"r²SCAN": 0.245, "LDA": 0.244, "PBE0": 0.245, "ωB97M-V": 0.245, "Hartree–Fock": 0.246, "MP2": 0.245, "CCSD(T)": 0.245, "ZBL": 0.224, "Kr–C": 0.255, "Molière": 0.249}, "formulas'_errors_in_%_of_r²SCAN's_area": {"ZBL": -8.5, "Kr–C": 4.0, "Molière": 1.7}, "nuclear_stopping": {"Be on Mg": {"energy_in_the_laboratory_eV": 1371, "eV_Å²": {"r²SCAN": 133.0, "ZBL": 121.0}}, "Mg on Be": {"energy_in_the_laboratory_eV": 3697, "eV_Å²": {"r²SCAN": 357.0, "ZBL": 327.0}}}}, {"energy_eV": 3000, "area_Å²": {"r²SCAN": 0.0763, "LDA": 0.0761, "PBE0": 0.0763, "ωB97M-V": 0.0764, "Hartree–Fock": 0.0764, "MP2": 0.0763, "CCSD(T)": 0.0763, "ZBL": 0.0722, "Kr–C": 0.0797, "Molière": 0.076}, "formulas'_errors_in_%_of_r²SCAN's_area": {"ZBL": -5.3, "Kr–C": 4.4, "Molière": -0.4}, "nuclear_stopping": {"Be on Mg": {"energy_in_the_laboratory_eV": 4112, "eV_Å²": {"r²SCAN": 124.0, "ZBL": 117.0}}, "Mg on Be": {"energy_in_the_laboratory_eV": 11091, "eV_Å²": {"r²SCAN": 334.0, "ZBL": 316.0}}}}]}, "electronic_states": {"about": "In r²SCAN. The screening is the energy as a share of the bare nuclei's repulsion. The spin is the excess of electrons with one spin over those with the other, or 2S. Where S² is well over S(S + 1), the determinant mixes several spin states, and its spin needn't be the true ground state's. Other methods' spins are given where their lowest configuration's differs. A dipole is positive if the second atom's end is. The next configuration's energy is over the lowest's, and is given only where one that was run lies within 1 eV. It has to differ in its numbers of σ, π, δ or φ electrons, or of doubly filled orbitals.", "values": [{"distance_Å": 0.05, "screening": 0.719, "electrons": "10 σ, 6 π", "spin": 2, "S²": 2.01, "highest_filled_level_eV": -8.15, "dipole_D": -0.46, "starts_tried": 9}, {"distance_Å": 0.07, "screening": 0.646, "electrons": "10 σ, 6 π", "spin": 2, "S²": 2.01, "highest_filled_level_eV": -8.0, "dipole_D": -0.88, "starts_tried": 8}, {"distance_Å": 0.1, "screening": 0.554, "electrons": "10 σ, 6 π", "spin": 2, "S²": 2.01, "highest_filled_level_eV": -7.61, "dipole_D": -1.48, "starts_tried": 9}, {"distance_Å": 0.125, "screening": 0.488, "electrons": "10 σ, 6 π", "spin": 2, "S²": 2.02, "highest_filled_level_eV": -7.44, "dipole_D": -1.88, "starts_tried": 10}, {"distance_Å": 0.15, "screening": 0.431, "electrons": "10 σ, 6 π", "spin": 2, "S²": 2.02, "highest_filled_level_eV": -7.02, "dipole_D": -2.17, "starts_tried": 10}, {"distance_Å": 0.2, "screening": 0.343, "electrons": "10 σ, 6 π", "spin": 2, "S²": 2.02, "highest_filled_level_eV": -6.5, "dipole_D": -2.47, "starts_tried": 10}, {"distance_Å": 0.25, "screening": 0.283, "electrons": "10 σ, 6 π", "spin": 2, "S²": 2.05, "highest_filled_level_eV": -6.33, "dipole_D": -2.38, "starts_tried": 11}, {"distance_Å": 0.3, "screening": 0.243, "electrons": "10 σ, 6 π", "spin": 2, "S²": 2.55, "highest_filled_level_eV": -6.57, "dipole_D": -1.22, "next_configuration_eV": 0.4, "starts_tried": 12}, {"distance_Å": 0.35, "screening": 0.21, "electrons": "11 σ, 5 π", "spin": 2, "S²": 2.01, "highest_filled_level_eV": -4.74, "dipole_D": -1.29, "next_configuration_eV": 0.85, "starts_tried": 14}, {"distance_Å": 0.4, "screening": 0.178, "electrons": "11 σ, 5 π", "spin": 2, "S²": 2.01, "highest_filled_level_eV": -4.5, "dipole_D": -1.13, "next_configuration_eV": 0.75, "starts_tried": 11}, {"distance_Å": 0.45, "screening": 0.15, "electrons": "11 σ, 5 π", "spin": 2, "S²": 2.01, "highest_filled_level_eV": -4.54, "dipole_D": -0.92, "next_configuration_eV": 0.53, "starts_tried": 11}, {"distance_Å": 0.5, "screening": 0.126, "electrons": "11 σ, 5 π", "spin": 2, "S²": 2.01, "highest_filled_level_eV": -4.57, "dipole_D": -0.71, "next_configuration_eV": 0.29, "starts_tried": 11}, {"distance_Å": 0.6, "screening": 0.0881, "electrons": "10 σ, 6 π", "spin": 2, "S²": 2.01, "highest_filled_level_eV": -4.43, "dipole_D": 3.0, "next_configuration_eV": 0.23, "starts_tried": 11}, {"distance_Å": 0.7, "screening": 0.0631, "electrons": "10 σ, 6 π", "spin": 2, "S²": 2.06, "highest_filled_level_eV": -4.68, "dipole_D": 2.77, "next_configuration_eV": 0.74, "starts_tried": 11}, {"distance_Å": 0.8, "screening": 0.0469, "electrons": "10 σ, 6 π", "spin": 2, "S²": 2.12, "highest_filled_level_eV": -4.93, "dipole_D": 2.34, "starts_tried": 12}, {"distance_Å": 0.9, "screening": 0.0363, "electrons": "10 σ, 6 π", "spin": 2, "S²": 2.17, "highest_filled_level_eV": -5.07, "dipole_D": 1.99, "starts_tried": 13}, {"distance_Å": 1.0, "screening": 0.0292, "electrons": "10 σ, 6 π", "spin": 2, "S²": 2.2, "highest_filled_level_eV": -5.08, "dipole_D": 1.76, "starts_tried": 13}, {"distance_Å": 1.1, "screening": 0.0241, "electrons": "10 σ, 6 π", "spin": 2, "S²": 2.2, "highest_filled_level_eV": -4.98, "dipole_D": 1.62, "starts_tried": 13}, {"distance_Å": 1.2, "screening": 0.0203, "electrons": "10 σ, 6 π", "spin": 2, "S²": 2.2, "highest_filled_level_eV": -4.79, "dipole_D": 1.58, "next_configuration_eV": 0.97, "starts_tried": 13}, {"distance_Å": 1.3, "screening": 0.0171, "electrons": "10 σ, 6 π", "spin": 2, "S²": 2.19, "highest_filled_level_eV": -4.55, "dipole_D": 1.62, "next_configuration_eV": 0.67, "starts_tried": 13}, {"distance_Å": 1.4, "screening": 0.0145, "electrons": "10 σ, 6 π", "spin": 2, "S²": 2.17, "highest_filled_level_eV": -4.3, "dipole_D": 1.73, "next_configuration_eV": 0.35, "starts_tried": 13}, {"distance_Å": 1.5, "screening": 0.0122, "electrons": "10 σ, 6 π", "spin": 2, "S²": 2.15, "highest_filled_level_eV": -4.05, "dipole_D": 1.89, "next_configuration_eV": 0.03, "starts_tried": 14}, {"distance_Å": 1.6, "screening": 0.00967, "electrons": "11 σ, 5 π", "spin": 2, "S²": 2.03, "highest_filled_level_eV": -4.22, "dipole_D": 1.34, "next_configuration_eV": 0.28, "starts_tried": 14}, {"distance_Å": 1.8, "screening": 0.0057, "electrons": "11 σ, 5 π", "spin": 2, "S²": 2.04, "highest_filled_level_eV": -3.84, "dipole_D": 1.46, "next_configuration_eV": 0.72, "starts_tried": 13}, {"distance_Å": 2.0, "screening": 0.00331, "electrons": "11 σ, 5 π", "spin": 2, "S²": 2.04, "highest_filled_level_eV": -3.58, "dipole_D": 1.55, "spin_in_other_methods": {"LDA": 0, "PBE0": 0, "ωB97M-V": 0, "MP2": 0, "CCSD(T)": 0}, "next_configuration_eV": 0.15, "starts_tried": 13}, {"distance_Å": 2.2, "screening": 0.00149, "electrons": "12 σ, 4 π", "spin": 0, "S²": 0.49, "highest_filled_level_eV": -3.94, "dipole_D": 0.44, "next_configuration_eV": 0.21, "starts_tried": 13}, {"distance_Å": 2.4, "screening": 0.000166, "electrons": "12 σ, 4 π", "spin": 0, "S²": 0.42, "highest_filled_level_eV": -4.05, "dipole_D": 0.49, "next_configuration_eV": 0.52, "starts_tried": 9}, {"distance_Å": 2.6, "screening": -0.000537, "electrons": "12 σ, 4 π", "spin": 0, "S²": 0.34, "highest_filled_level_eV": -4.16, "dipole_D": 0.52, "next_configuration_eV": 0.79, "starts_tried": 8}]}, "convergence_with_the_basis": [{"distance_Å": 0.125, "r²SCAN_eV": {"double_zeta": 2701.3, "triple_zeta": 2696.9, "quadruple_zeta": 2696.6}, "triple_over_quadruple_in_%": 0.0}, {"distance_Å": 0.4, "r²SCAN_eV": {"double_zeta": 309.2, "triple_zeta": 307.9, "quadruple_zeta": 307.8}, "triple_over_quadruple_in_%": 0.0}, {"distance_Å": 0.9, "r²SCAN_eV": {"double_zeta": 28.04, "triple_zeta": 27.84, "quadruple_zeta": 27.83}, "triple_over_quadruple_in_%": 0.0}, {"distance_Å": 1.8, "r²SCAN_eV": {"double_zeta": 2.205, "triple_zeta": 2.19, "quadruple_zeta": 2.187}, "triple_over_quadruple_in_%": 0.2}], "against_VASP": {"about": "How close VASP's PAW files can come. These are other runs than those above: r²SCAN without spin and with Fermi smearing of 0.3 eV, for the pair and its atoms, so that both codes treat spin and occupations alike. The values are free energies. VASP had its PBE-made files, a cubic box of 11 Å and the stated cutoff. Its error is against PySCF with all electrons, and includes those of its frozen cores, its overlapping spheres, its cutoff and its box, and that of PySCF's basis. The box's reached 3.5% in tests with Cs, at 3 eV. VASP's error is given as a percentage only where the all-electron repulsion is over 3 eV. A null is a run that didn't converge or finish, as VASP's may not where its spheres overlap far.", "values": [{"distance_Å": 0.45, "all_electrons_eV": 230.5, "VASP_eV": {"Be and Mg at 400 eV": 81.44, "Be_sv and Mg_pv at 500 eV": 312.4, "Be_sv_GW and Mg_sv_GW at 900 eV": 303.2}, "error_in_%": {"Be and Mg at 400 eV": -64.7, "Be_sv and Mg_pv at 500 eV": 35.5, "Be_sv_GW and Mg_sv_GW at 900 eV": 31.6}}, {"distance_Å": 0.5, "all_electrons_eV": 173.6, "VASP_eV": {"Be and Mg at 400 eV": 69.0, "Be_sv and Mg_pv at 500 eV": 232.4, "Be_sv_GW and Mg_sv_GW at 900 eV": 224.0}, "error_in_%": {"Be and Mg at 400 eV": -60.3, "Be_sv and Mg_pv at 500 eV": 33.8, "Be_sv_GW and Mg_sv_GW at 900 eV": 29.0}}, {"distance_Å": 0.6, "all_electrons_eV": 101.6, "VASP_eV": {"Be and Mg at 400 eV": 50.93, "Be_sv and Mg_pv at 500 eV": 135.3, "Be_sv_GW and Mg_sv_GW at 900 eV": 125.9}, "error_in_%": {"Be and Mg at 400 eV": -49.9, "Be_sv and Mg_pv at 500 eV": 33.1, "Be_sv_GW and Mg_sv_GW at 900 eV": 23.9}}, {"distance_Å": 0.7, "all_electrons_eV": 62.65, "VASP_eV": {"Be and Mg at 400 eV": 38.74, "Be_sv and Mg_pv at 500 eV": 79.6, "Be_sv_GW and Mg_sv_GW at 900 eV": 73.6}, "error_in_%": {"Be and Mg at 400 eV": -38.2, "Be_sv and Mg_pv at 500 eV": 27.1, "Be_sv_GW and Mg_sv_GW at 900 eV": 17.5}}, {"distance_Å": 0.8, "all_electrons_eV": 40.96, "VASP_eV": {"Be and Mg at 400 eV": 30.2, "Be_sv and Mg_pv at 500 eV": 47.09, "Be_sv_GW and Mg_sv_GW at 900 eV": 45.13}, "error_in_%": {"Be and Mg at 400 eV": -26.3, "Be_sv and Mg_pv at 500 eV": 15.0, "Be_sv_GW and Mg_sv_GW at 900 eV": 10.2}}, {"distance_Å": 0.9, "all_electrons_eV": 28.4, "VASP_eV": {"Be and Mg at 400 eV": 23.93, "Be_sv and Mg_pv at 500 eV": 29.74, "Be_sv_GW and Mg_sv_GW at 900 eV": 29.75}, "error_in_%": {"Be and Mg at 400 eV": -15.7, "Be_sv and Mg_pv at 500 eV": 4.7, "Be_sv_GW and Mg_sv_GW at 900 eV": 4.7}}, {"distance_Å": 1.0, "all_electrons_eV": 20.74, "VASP_eV": {"Be and Mg at 400 eV": 19.1, "Be_sv and Mg_pv at 500 eV": 20.75, "Be_sv_GW and Mg_sv_GW at 900 eV": 21.18}, "error_in_%": {"Be and Mg at 400 eV": -7.9, "Be_sv and Mg_pv at 500 eV": 0.0, "Be_sv_GW and Mg_sv_GW at 900 eV": 2.1}}, {"distance_Å": 1.1, "all_electrons_eV": 15.72, "VASP_eV": {"Be and Mg at 400 eV": 15.24, "Be_sv and Mg_pv at 500 eV": 15.7, "Be_sv_GW and Mg_sv_GW at 900 eV": 15.89}, "error_in_%": {"Be and Mg at 400 eV": -3.0, "Be_sv and Mg_pv at 500 eV": -0.2, "Be_sv_GW and Mg_sv_GW at 900 eV": 1.1}}, {"distance_Å": 1.2, "all_electrons_eV": 12.17, "VASP_eV": {"Be and Mg at 400 eV": 12.1, "Be_sv and Mg_pv at 500 eV": 12.27, "Be_sv_GW and Mg_sv_GW at 900 eV": 12.24}, "error_in_%": {"Be and Mg at 400 eV": -0.6, "Be_sv and Mg_pv at 500 eV": 0.8, "Be_sv_GW and Mg_sv_GW at 900 eV": 0.6}}, {"distance_Å": 1.3, "all_electrons_eV": 9.483, "VASP_eV": {"Be and Mg at 400 eV": 9.52, "Be_sv and Mg_pv at 500 eV": 9.594, "Be_sv_GW and Mg_sv_GW at 900 eV": 9.519}, "error_in_%": {"Be and Mg at 400 eV": 0.4, "Be_sv and Mg_pv at 500 eV": 1.2, "Be_sv_GW and Mg_sv_GW at 900 eV": 0.4}}, {"distance_Å": 1.4, "all_electrons_eV": 7.348, "VASP_eV": {"Be and Mg at 400 eV": 7.398, "Be_sv and Mg_pv at 500 eV": 7.424, "Be_sv_GW and Mg_sv_GW at 900 eV": 7.37}, "error_in_%": {"Be and Mg at 400 eV": 0.7, "Be_sv and Mg_pv at 500 eV": 1.0, "Be_sv_GW and Mg_sv_GW at 900 eV": 0.3}}, {"distance_Å": 1.5, "all_electrons_eV": 5.62, "VASP_eV": {"Be and Mg at 400 eV": 5.659, "Be_sv and Mg_pv at 500 eV": 5.657, "Be_sv_GW and Mg_sv_GW at 900 eV": 5.637}, "error_in_%": {"Be and Mg at 400 eV": 0.7, "Be_sv and Mg_pv at 500 eV": 0.7, "Be_sv_GW and Mg_sv_GW at 900 eV": 0.3}}, {"distance_Å": 1.6, "all_electrons_eV": 4.221, "VASP_eV": {"Be and Mg at 400 eV": 4.247, "Be_sv and Mg_pv at 500 eV": 4.242, "Be_sv_GW and Mg_sv_GW at 900 eV": 4.234}, "error_in_%": {"Be and Mg at 400 eV": 0.6, "Be_sv and Mg_pv at 500 eV": 0.5, "Be_sv_GW and Mg_sv_GW at 900 eV": 0.3}}]}, "notes_on_the_results": {"doubts": ["At 0.8, 0.9, 1, 1.1, 1.2, 1.3, 1.4, 2.4, 2.6 Å a coupled-cluster amplitude is over 0.25, so one determinant describes the pair poorly, and MP2 and CCSD(T) are less sure there."]}, "run_times": ["a free atom's levels in PySCF, in r²SCAN and then Hartree–Fock, to choose its frozen core, 2 runs (1 atoms): 2 s each on 16 vCPUs (AMD EPYC).", "all-electron runs of a free atom in PySCF: a search of its configurations in r²SCAN, and then LDA, PBE0, ωB97M-V, Hartree–Fock, MP2 and CCSD(T), 2 runs (1 atoms): 8 to 51 s each on 16 vCPUs (AMD EPYC).", "all-electron runs of the pair at each distance in PySCF: a search of its configurations in r²SCAN, and then LDA, PBE0, ωB97M-V, Hartree–Fock, MP2 and CCSD(T) (2 atoms): 485 s on 16 vCPUs (AMD EPYC).", "a search of the pair's configurations, in all-electron Hartree–Fock in PySCF (2 atoms): 43 s on 16 vCPUs (AMD EPYC).", "all-electron r²SCAN single points without spin in PySCF, of the pair and its atoms (2 atoms): 14 s on 16 vCPUs (AMD EPYC)."]}